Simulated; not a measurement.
{"formula": "ZnZr(SO4)3", "space_group": "R3c", "property": "refractive index and optical absorption", "method": {"name": "r²SCAN by independent particles, moved to HSE06's gap, without excitons, local fields, phonons or spin–orbit coupling", "program": "dft", "known_error": "In our tests on 54 crystals with direct gaps over 1.2 eV, it missed the refractive index measured below the gap by 3% on average, while Abbe numbers were about a quarter too high, and absorption near the edge was often only half the measured."}, "notes": ["The remaining notes are on the crystal's structure and ground state.", "The gap in r²SCAN is typically 20 to 30% too narrow, by our tests."], "values": {"refractive_index_at_long_wavelengths": 1.62, "electronic_permittivity": 2.61, "refractive_index_at_589_nm": 1.63, "refractive_index_at_589_nm_by_polarisation": {"across c": 1.64, "along c": 1.63}, "birefringence_at_long_wavelengths": 0.007, "birefringence_at_589_nm": 0.008, "abbe_number": 49, "onset_of_direct_absorption_at_1_per_μm_eV": 5.97, "onset_above_band_gap_eV": 0.05, "onset_of_direct_absorption_at_10_per_μm_eV": 6.26, "direct_absorption_at_589_nm_per_μm": 0, "efficiency_of_an_ideal_solar_cell_0.5_μm_thick_by_direct_absorption_percent": 0.0}, "structure": {"cell": {"a": 8.74, "c": 22.583}, "sites": [["Zn", "6a", 0, 0, 0.0005], ["Zr", "6a", 0, 0, 0.2105], ["S", "18b", 0.0121, 0.2945, 0.1021], ["O", "18b", 0.0285, 0.2083, 0.7615], ["O", "18b", 0.0384, 0.2132, 0.0501], ["O", "18b", 0.1534, 0.4644, 0.8222], ["O", "18b", 0.1598, 0.4693, 0.112]], "relaxed_in": "r²SCAN", "starting_structure": "a calculated one from the Materials Project"}, "ground_state": {"method": "r²SCAN", "program": "dft", "energy_above_hull_meV_per_atom": 0, "magnetic_order": "none"}, "notes_on_the_results": {"notes": ["Every transition is moved up by 1.26 eV, which makes the least direct gap 5.93 eV, as in HSE06. That is also its band gap, to within 0.02 eV.", "The transition across r²SCAN's least direct gap, at Γ, is weak: its Kane energy 2|p|²/m is 0.12 eV, as a mean over polarisations (0.17 across c and 0.00 along c). That is summed over the 2 transitions within about 0.03 eV of the lowest. The first transition at that point whose mean Kane energy is 1 eV or more lies 0.65 eV higher.", "Some polarisation reaches 1 per μm at 5.95 eV, and at 6.08 eV all of them do, a spread of 0.13 eV. By axis, it is first reached at 5.95 eV across c and 6.08 eV along c.", "Up to 13 eV, the mean ε₂, smoothed, has peaks of 3.5 at 6.7 eV, 1.2 at 9.2 eV and 2.9 at 11.5 eV.", "The onsets share the error of HSE06's gap. In our tests on crystals other than halides to which it gave 4 to 6 eV, HSE06 missed 14 measured band gaps by 0.4 eV on average, nearly always too narrow, and 28 edges of absorption by as much, either way."]}, "run_times": {"this_property": ["HSE06 single point with band energies (34 atoms, 16 k-points, bands at 2 k-points): 61 s on 16 vCPUs (AMD EPYC).", "r²SCAN single point with independent-particle optics, 2 runs (34 atoms, 50 k-points): 52 s (1 k-point for the optics, 76 empty bands) and 11 min (115 empty bands) on 4 vCPUs (AMD EPYC).", "Together these used 64 vCPU-minutes."]}}